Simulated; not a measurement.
{"formula": "Y3Ga5O12", "space_group": "Ia-3d", "property": "the electronic and static permittivities, Born charges and optical vibrations at Γ", "method": {"name": "the dielectric response, starting from the crystal as relaxed in PBE+D3", "program": "our DFT code", "run_in": "PBE+D3", "as_run": ["Our DFT code calculated the response to a field and the vibrations at Γ by perturbation theory in PBE+D3, for the relaxed crystal."], "by_quantity": ["birefringence: PBE+D3, of the electrons alone, at long wavelengths; in size", "refractive index: PBE+D3, of the electrons alone, at long wavelengths"], "in_general": "Perturbation theory gives the electronic permittivity and, except in most magnets, the Born charges. Where it can't take the ground state's functional, another stands in. Harmonic vibrations give the ions' part. Against measurements, r²SCAN's electronic permittivity was typically 5% off (HSE06's 2%), at worst 31% high or 66% low, and the top frequency 3%. Across 120 crystals, r²SCAN's static permittivity was typically 4% off below 20, and 21% above. Our DFT code gives the electrons' response and force constants. A repeat uses VASP. Our own scripts take slopes where runs give only forces or Berry phases, impose symmetry and sum rules, find the modes, and apply Gonze and Lee's formulas."}, "notes": ["Our DFT code calculated the response to a field and the vibrations at Γ by perturbation theory in PBE+D3, for the relaxed crystal."], "structure": {"cell": {"a": 12.335}, "sites": [["Y", "24c", 0.125, 0, 0.25], ["Ga", "16a", 0, 0, 0], ["Ga", "24d", 0.375, 0, 0.25], ["O", "96h", 0.027, 0.0563, 0.6503]], "relaxed_in": "PBE+D3", "starting_structure": "a measured one from the Crystallography Open Database"}, "values": {"electronic_permittivity": 4.16, "static_permittivity": 13.6, "refractive_index": 2.04, "birefringence": 0, "lowest_optical_vibration_at_Γ_in_cm⁻¹": 100, "highest_vibration_at_Γ_without_the_longitudinal_shift_in_cm⁻¹": 720, "highest_vibration_at_Γ_with_the_longitudinal_shift_in_cm⁻¹": 720}, "notes_on_the_results": {"notes": ["Electronic permittivity ε∞, with the ions held: 4.16. Well below the gap and above the vibrations, the mean gives a refractive index of 2.040.", "Born charges in e, as means over directions: Y +3.80, Ga1 +3.35, Ga2 +2.78 (principal values +2.59, +2.59 and +3.15), O −2.20 (principal values −2.55, −2.07 and −1.99).", "Static permittivity, with the ions free and the cell held: 13.6. Of the 9.40 that the ions add to the mean, 3.58 comes from the vibration at 310 cm⁻¹ (kinetic energy 44% O, 30% Ga and 27% Y), 1.52 from that at 359 cm⁻¹ (62% O and 37% Ga) and 0.78 from that at 247 cm⁻¹ (77% Ga, 13% O and 10% Y). The lowest vibration that adds 0.1 or more is at 105 cm⁻¹ (75% Ga and 18% O), and adds 0.21. The polar vibrations' mean frequency, weighted by what each adds and taken over inverse squares, is 255 cm⁻¹. That leaves out those under 105 cm⁻¹, which together add only 0.07.", "Optical vibrations at Γ, without the longitudinal shift, run from 100 to 720 cm⁻¹, and number 237. The lowest one's kinetic energy is 63% Y, 25% Ga and 12% O, and the highest one's 89% O and 10% Ga. With the field that a long polar wave brings, the polar vibrations reach 689 cm⁻¹ at most, so the highest frequency is still the 720 of one that isn't polar."]}, "run_times": {"this_calculation": ["Our DFT code, PBE+D3 DFPT Γ-point phonons, permittivity and Born charges with their ground state (80 atoms, 3×3×3 k-mesh, 4×4×4 k-mesh for the field's response in a reduced basis): 25 min on 32 vCPUs (AMD EPYC)."]}}